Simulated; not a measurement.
{"formula": "C7H6CuN5", "space_group": "P2_1", "property": "spin–orbit splittings at the band edges", "method": {"name": "r²SCAN with spin–orbit coupling", "program": "dft", "known_error": "In our tests on 11 semiconductors with no atom heavier than tellurium, r²SCAN's split-off energies were typically 5% under the measured ones (in Carrier and Wei, arXiv:cond-mat/0403409), while its gaps are usually too narrow, and its spin splittings have had only one test against measurement (Sakano et al., arXiv:1205.3005)."}, "notes": ["The bands, and so the gap, were made self-consistent with spin–orbit coupling, with no atom moved.", "Coordinates of k are in the reciprocal axes of the conventional cell.", "The remaining notes are on the crystal's structure and ground state.", "The gap in r²SCAN+rVV10 is typically 20 to 30% too narrow, by our tests."], "values": {"r²SCAN_gap_without_the_coupling_eV": 1.95, "r²SCAN_gap_with_the_coupling_eV": 1.93, "valence_top_at": "near k = (0, 0.38, 0)", "conduction_bottom_at": "near k = (0.5, 0.42, −0.5)", "valence_spin_splitting_meV": 12, "conduction_spin_splitting_meV": 1}, "structure": {"cell": {"a": 8.16, "b": 5.652, "c": 9.114, "beta": 113.54}, "sites": [["Cu", "2a", 0.0972, -0.0012, 0.1234], ["C", "2a", 0.1362, 0.3937, 0.3583], ["C", "2a", 0.2096, 0.2421, 0.5048], ["C", "2a", 0.2668, 0.5325, 0.7291], ["C", "2a", 0.3336, 0.3814, 0.6456], ["C", "2a", 0.3837, 0.6749, 0.8492], ["C", "2a", 0.4349, 0.1603, 0.116], ["C", "2a", 0.4825, 0.8738, 0.3086], ["N", "2a", 0.0161, 0.5008, 0.1136], ["N", "2a", 0.0572, 0.6921, 0.2048], ["N", "2a", 0.0653, 0.3092, 0.2084], ["N", "2a", 0.1324, 0.6296, 0.3592], ["N", "2a", 0.3679, 0.0089, 0.1914], ["H", "2a", 0.0984, 0.1742, 0.5311], ["H", "2a", 0.1248, 0.5375, 0.7011], ["H", "2a", 0.2759, 0.0885, 0.4801], ["H", "2a", 0.3348, 0.7943, 0.9156], ["H", "2a", 0.3379, 0.2691, 0.0237], ["H", "2a", 0.4229, 0.756, 0.3679]], "relaxed_in": "r²SCAN+rVV10", "starting_structure": "a measured one from the Crystallography Open Database"}, "ground_state": {"method": "r²SCAN+rVV10", "program": "dft", "energy_above_hull_meV_per_atom": 249, "magnetic_order": "none"}, "notes_on_the_results": {"notes": ["Without the coupling, neither edge is a threefold level that lies clear of the other bands, so no split-off energy is given.", "Spins at the valence edge: the band's two branches lie 12 meV apart. The edge lies 0.139 Å⁻¹ from the zone-boundary point k = (0, 0.5, 0), where time reversal makes them meet, and 26 meV higher than the band there. That is more than the splitting, so the edge has been moved by something else, and no linear coefficient describes it. Close to that point the band's branches part by 2αk, with α of 0.38 eV Å along [0 1 0] and next to nothing across it, which doesn't count as the edge's.", "Spins at the conduction edge: the band's two branches lie within 1 meV of each other. The edge lies 0.093 Å⁻¹ from the zone-boundary point k = (0.5, 0.5, −0.5), where time reversal makes them meet, and 17 meV lower than the band there. That is more than the splitting, so the edge has been moved by something else, and no linear coefficient describes it."]}, "run_times": {"this_property": ["r²SCAN single point (38 atoms, 24 k-points): 21 s on 4 vCPUs (AMD EPYC).", "r²SCAN single point (38 atoms, 96 k-points): 19 s on 16 vCPUs (AMD EPYC).", "r²SCAN single point with band energies, 3 runs (38 atoms, 24 k-points): from 9 s (bands at 10 k-points) to 24 s (bands at 72 k-points) on 16 vCPUs (AMD EPYC), summing to 53 s.", "r²SCAN+SOC single point with band energies (38 atoms, 24 k-points, with a search for the band edges over many further k-points): 1.9 min on 16 vCPUs (AMD EPYC).", "Together these used 50 vCPU-minutes."]}}